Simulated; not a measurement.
{"formula": "Ba4AgAuO6", "space_group": "Cmcm", "property": "point defect", "of": {"defect": "Ag vacancy"}, "method": {"name": "HSE06 supercell at one k-point, with the atoms held where r²SCAN left them after a search in PBEsol, and corrected for its size", "program": "VASP 6.6.1, with our DFT code for the band gap and the permittivities, and pydefect 0.10.1 for the correction", "known_error": "This sort of defect wasn't checked systematically, but donors' levels deeper than 0.1 eV were 0.3 eV from measured ones on average, and anion vacancies' 0.5 eV; it binds localised holes less deeply than our study in r²SCAN, by up to 2 eV in the widest gaps."}, "notes": ["Charges from +1 to −1 were calculated, in a supercell of 72 atoms whose images lie 10.9 Å apart. There, at one mean-value k-point, away from Γ, VASP relaxed eight defect structures with PBEsol, and then, with r²SCAN, the best at each charge that the defect held. A relaxation stops, often at its first step in the second functional, once it is predicted to gain under 4 meV more in the first or 8 meV in the second, and that gain is counted. One that runs out of steps may have up to 50 meV left. The size correction (after Kumagai and Oba) uses a static permittivity of 12 to 20 by axis.", "The remaining notes are on the crystal's structure and ground state.", "r²SCAN puts Cu's and Ag's filled d levels too high, so such a compound's gap is typically 0.8 to 1.5 eV too narrow, and can close."], "caution": "Some of these results are doubtful; see the notes after them.", "structure": {"cell": {"a": 13.258, "b": 5.807, "c": 11.431}, "sites": [["Ag", "4c", 0, 0.4052, 0.25], ["Ba", "8e", 0.3536, 0, 0], ["Ba", "8g", 0.1457, 0.9338, 0.25], ["Au", "4a", 0, 0, 0], ["O", "8e", 0.1538, 0, 0], ["O", "8f", 0, 0.27, 0.6089], ["O", "8g", 0.1598, 0.4022, 0.25]], "relaxed_in": "r²SCAN", "starting_structure": "a measured one from the Crystallography Open Database"}, "values": {"host_band_gap_eV": 3.06, "stable_charges": [0, -1], "further_charges_may_be_stable": true, "transition_levels": [{"charges": "0/-1", "above_valence_band_eV": 0.39, "below_conduction_band_eV": 2.67}]}, "ground_state": {"method": "r²SCAN", "program": "our DFT code", "energy_above_hull_meV_per_atom": 0, "magnetic_order": "none"}, "notes_on_the_results": {"notes": ["VASP then ran HSE06 on two of the defect's structures and on the perfect cell, with the atoms held. Those are the states that were stable in r²SCAN or might become so, and the hybrid hasn't tested any other charge. The valence-band top is the perfect cell's highest level, moved by r²SCAN's step from its k-point to the true top, and the gap of 3.1 eV is HSE06's by our DFT code. These values leave out spin–orbit coupling, which hardly changes the ground state's gap.", "As the Fermi level rises through the gap, the defect's charge goes from 0 to −1. (0/−1) lies 0.39 eV above the valence-band top and 2.67 eV below the conduction-band bottom. No positive state was found to be stable in the gap (but no starting structure put a second hole into the first one's distortion).", "Counting from the valence-band top, the study from r²SCAN's energies, in the same gap, has (0/−1) at 0.61 eV. That study's energy at a charge of 0 isn't plain r²SCAN's, whose self-interaction tends to spread a carrier. The trapped hole's energy is taken from its orbital, as calculated in the same structure without that carrier.", "At a charge of −1, its 4 nearest O (at first 2.12 to 2.48 Å away) move by up to 0.2 Å outwards. At a charge of 0, with one unpaired electron and 86% of the atoms' spin on one O, its 4 nearest O (at first 2.12 to 2.48 Å away) move by up to 0.2 Å outwards.", "With self-interaction taken out, the study in r²SCAN traps a hole 0.61 eV from the valence-band top, at a charge of 0. Methods can differ by half an eV or more on such a carrier, even on one structure.", "HSE06 often makes so wide a gap too narrow, by a few tenths of an eV or, in the widest, by over 2 eV, so levels may lie further from one edge or both than is given, and one just inside the true gap may be missed."]}, "run_times": {"this_property": ["Our DFT code, r²SCAN single point (24 atoms, 24 k-points): 23 s on 4 vCPUs (AMD EPYC).", "Our DFT code, HSE06 single point with band energies (24 atoms, 24 k-points, bands at 5 k-points): 4.9 min on 16 vCPUs (AMD EPYC).", "Our DFT code, r²SCAN single point with band energies (24 atoms, 75 k-points, bands at 4 k-points): 11 s on 16 vCPUs (AMD EPYC).", "Our DFT code, r²SCAN DFPT Γ-point phonons, permittivity and Born charges with their ground state (24 atoms, 40 k-points, further k-points of its own for the field's response): 8.4 min on 16 vCPUs (Intel Xeon).", "pydefect, finite-size charge corrections, 12 runs: 2 to 5 s each on 4 vCPUs (AMD EPYC), summing to 33 s.", "Its runs, timed or not, include those on the perfect crystal, and the semilocal search for the defect's structures."]}}